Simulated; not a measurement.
{"formula": "C2H5LiS", "space_group": "P2_1/c", "property": "lattice thermal conductivity", "of": {"temperature_K": 300}, "method": {"name": "the phonons' Boltzmann equation with three-phonon, four-phonon and isotope scattering, and wave-like tunnelling between branches, on forces from r²SCAN+rVV10", "program": "The DFT code, phono3py 4.13 and FourPhonon 1.3, with our own scripts for the force constants", "known_error": "In our tests near 300 K, some in PBEsol, crystals that were too anharmonic for this method or had imaginary modes came out at 0.3 to 4 times the measured value."}, "notes": ["An element's sites are numbered in the order in which the structure lists them.", "Wavevectors q are in the reciprocal axes of the conventional cell.", "The remaining notes are on the crystal's structure and ground state.", "The gap in r²SCAN+rVV10 is typically 20 to 30% too narrow, by our tests."], "caution": "Some of these results are doubtful; see the notes after them.", "values": {"conductivity_W_per_m_K": null}, "structure": {"cell": {"a": 8.008, "b": 5.092, "c": 9.616, "beta": 102.57}, "sites": [["Li", "4e", 0.0062, 0.1473, 0.4034], ["C", "4e", 0.1869, 0.6907, 0.9696], ["C", "4e", 0.3421, 0.0861, 0.8149], ["H", "4e", 0.2579, 0.7295, 0.5715], ["H", "4e", 0.2722, 0.5502, 0.9331], ["H", "4e", 0.3096, 0.2388, 0.7335], ["H", "4e", 0.4181, 0.171, 0.9126], ["H", "4e", 0.4151, 0.5675, 0.276], ["S", "4e", 0.1423, 0.5497, 0.3452]], "relaxed_in": "r²SCAN+rVV10", "starting_structure": "a measured one from the Crystallography Open Database"}, "ground_state": {"method": "r²SCAN+rVV10", "program": "dft", "energy_above_hull_meV_per_atom": 265, "magnetic_order": "none"}, "notes_on_the_results": {"notes": ["The conductivity isn't settled, since the calculation gives its phonons a mean width of 58.6% of their frequencies, counting none as over 100%, which is too wide for the method, whose limit is 8%. That width may be the method's error, since the crystal has stiff bonds, with phonons up to 3108 cm⁻¹, and where such bonds swing, as in a molecular ion, this method can overstate four-phonon scattering. Without four-phonon scattering, whose calculated rates are unsure once they are so high, the mean width would be 4.5%. The fitted force constants give no imaginary phonon.", "Much of the heat would pass by tunnelling between modes, which this method overestimates in a crystal of weakly bound layers, chains or molecules. The solution itself came to 3.59 W/(m K), as a mean over directions. That and the figures below may be far off, and count as no values. In our tests, crystals that were too anharmonic mostly came out at 0.4 to 0.9 times their measured conductivities, but CuI at 4 times. The force constants were fitted to the forces in 70 randomly displaced supercells, with Born charges found by perturbation theory with r²SCAN.", "By direction, the solution came to 2.36 W/(m K) along a, 4.09 along b and 4.09 along c, and its principal values are 2.31, 4.09 and 4.36. The lowest lies 9° from a. The lowest isn't settled, since much of it is tunnelling between modes, which this method overestimates across weakly bound layers or chains.", "The heat capacity is 1.77 MJ/(m³ K). In displacements as large as classical thermal motion's, the cubic forces are 17% of the harmonic ones. The strongest bonds set that figure, which says little of a loosely held atom. Over all the modes, most of which carry little heat, the phonons' widths are on average 58.6% of their frequencies, and would be 4.5% without four-phonon scattering. Four-phonon collisions make 67% of the scattering of those that carry the heat.", "Half of the heat is carried by phonons below 31 cm⁻¹, and nine tenths below 95, in a spectrum that reaches 3108 and whose widest gap runs from 1464 to 2972. Half is carried by free paths of over 3.4 nm, in modes that hold 0.32% of the heat capacity. Half is carried by phonons that are faster than 2.1 km/s, and half by those that live longer than 1.5 ps. These medians follow whichever modes still carry the heat, so more scattering can raise them.", "By frequency, in steps of 20 cm⁻¹ from zero, the shares of the heat are 17, 52, 11, 6, 4, 2, 1, 1 and 0%, with 5% above 180. By branch, counted from the lowest at each wavevector, the first 6 carry 23, 28, 30, 3, 3 and 2%, and the other 102 together 12%.", "These are the 8 modes with the largest shares of the heat on this mesh of 175 wavevectors, each with its number of equivalent wavevectors, its frequency, speed and lifetime, and their joint share: branch 3 at q = (0, 0, 1/5), ×2, 32 cm⁻¹, 4.2 km/s, 2.5 ps, 8.9%; branch 3 at q = (1/5, 0, 0), ×2, 29 cm⁻¹, 3.2 km/s, 2.8 ps, 7.5%; branch 2 at q = (0, 0, 1/5), ×2, 17 cm⁻¹, 2.6 km/s, 5.4 ps, 7.4%; branch 1 at q = (0, 1/7, 0), ×2, 17 cm⁻¹, 1.9 km/s, 4.3 ps, 5.0%; branch 2 at q = (1/5, 0, 1/5), ×2, 27 cm⁻¹, 2.2 km/s, 3.7 ps, 3.5%; branch 1 at q = (0, 1/7, 1/5), ×4, 24 cm⁻¹, 2.1 km/s, 1.6 ps, 3.4%; branch 3 at q = (1/5, 0, 1/5), ×2, 39 cm⁻¹, 3.1 km/s, 1.8 ps, 3.4%; branch 1 at q = (1/5, 0, 1/5), ×2, 23 cm⁻¹, 1.6 km/s, 4.8 ps, 2.5%. The modes nearest Γ also stand for the longer waves that the mesh misses, so their shares, and those of the lowest frequencies, depend on the mesh. The four-phonon rates are sampled at random, so the lifetime and share of a mode that is scattered mostly that way can be far off.", "It would be 13% higher without four-phonon scattering, the same with one isotope of each element, and the same by relaxation times. Tunnelling between modes gives 98% of it, or 3.5 W/(m K), which is left out of the shares of the heat above. In grains of 100 nm, whose walls scatter every phonon, it is 3.58 W/(m K), or 100% as much. That includes 3.5 W/(m K) of tunnelling, which was calculated again with the walls' scattering added to the modes' widths. Of the heat in those grains, tunnelling aside, half is carried below 32 cm⁻¹ and nine tenths below 99, and the lowest three branches carry 80%. Tunnelling isn't calculated again for the mean values without four-phonon scattering and with one isotope of each element, but is held at 3.5 W/(m K).", "By the fitted force constants, the lowest optical mode at Γ is 65 cm⁻¹, with 52% of its kinetic energy on C (30% on C2 and 22% on C1), 22% on S, 16% on H and 10% on Li; and the lowest mode of the waves that double the cell, at q = (1/2, 0, 0), is 25 cm⁻¹, moving the atoms mostly along c, with 48% of its kinetic energy on S, 34% on C (19% on C1 and 16% on C2) and 11% on Li. Under 40 cm⁻¹ the fit can be off by tens of cm⁻¹, and can hide a weak instability. A mode can be low because its atoms are heavy, so these shares needn't show which atom is held most loosely.", "At 300 K its phonons are strongly damped. Heat then also shifts their frequencies, which is left out, and can change the value by a third or more. The widths and the four-phonon share may be too high, and the conductivity too low, since the crystal has stiff bonds, with phonons up to 3108 cm⁻¹, and where such bonds swing, as in a molecular ion, this method can overstate four-phonon scattering. Hydrogen's zero-point motion is large, and its effect on the force constants is left out. In our test, r²SCAN gave LiH 1.5 times its measured conductivity, and NaH 3 times a pressed pellet's.", "In its harmonic spectrum, by frozen waves, a mode at Γ or on the zone's boundary is too soft, beside the calculation's noise, to be sure of its frequency or that it's real.", "The remaining notes are on the crystal's structure and ground state.", "Its volume ends 6% smaller than in the measured structure from which it began. The calculation leaves out thermal and zero-point expansion."]}, "run_times": {"this_property": ["Drawing of randomly displaced supercells: 5 s on 4 vCPUs (AMD EPYC).", "r²SCAN+rVV10 single point, 74 runs: from 6 s (108 atoms, 2×2×2 k-mesh) to 26 s (180 atoms, 2×2×2 k-mesh) on 16 vCPUs, summing to 16 min.", "r²SCAN DFPT permittivity and Born charges with their ground state (36 atoms, 24 k-points, further k-points of its own for the field's response): 14 s on 16 vCPUs (AMD EPYC).", "phono3py and FourPhonon, phonon Boltzmann transport with three-phonon scattering and randomly sampled four-phonon processes, after a fit of force constants to given forces (36 atoms, 175 three-phonon q-points): 23 min on 16 vCPUs (AMD EPYC).", "Together these used 10 vCPU-hours."]}}